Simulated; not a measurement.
{"formula": "CsZn2MnI8", "space_group": "R-3", "property": "electric field gradients and quadrupole couplings", "method": {"name": "r²SCAN+U+rVV10 (U = 1.7 eV on Mn)", "program": "dft", "known_error": "In our tests on 74 crystals, none a known magnet or with a U, 83 quadrupole couplings lay typically 10% from the measured ones, but small ones can be far off, and in four salts with nearly degenerate d orbitals Fe's Mössbauer splittings were mostly 1.6 to 3 times too large."}, "notes": ["The gradients are for atoms at rest. Vzz is the tensor's principal value of largest size. A coupling is the size of eQVzz/h, for the isotope's tabulated quadrupole moment Q (Stone, IAEA, INDC(NDS)-0833, 2021). A site's number counts its element's sites in the structure's order.", "Spin–orbit coupling is left out, which can move the gradients at and beside I. In our tests it moved some heavy elements' by next to nothing, and Bi's in Bi₂Se₃ by over half.", "The gradients are those of the magnetic state, whose order, uneven filling of the orbitals or slight distortion can give a site a gradient or an asymmetry that the structure's symmetry forbids. Where it makes a site's atoms differ, the largest is given. An NQR line leaves out the hyperfine field of that order, which would split it.", "The remaining notes are on the crystal's structure and ground state.", "r²SCAN+U+rVV10 can choose the wrong magnetic order, or give one to a crystal that really has none."], "caution": "Some of these results are doubtful; see the notes after them.", "structure": {"cell": {"a": 7.102, "c": 30.683}, "sites": [["Cs", "3a", 0, 0, 0], ["Zn", "6c", 0, 0, 0.2476], ["Mn", "3b", 0, 0, 0.5], ["I", "6c", 0, 0, 0.3318], ["I", "18f", -0.0054, 0.3482, 0.2218]], "relaxed_in": "r²SCAN+U+rVV10 (U = 1.7 eV on Mn)", "starting_structure": "a calculated one from the Alexandria database"}, "values": {"sites": {"Cs": {"Vzz_1e21_V_per_m2": 1.7, "asymmetry": 0.0, "isotope": "133Cs", "quadrupole_coupling_size_MHz": 0.141, "highest_NQR_line_MHz": 0.03}, "Zn": {"Vzz_1e21_V_per_m2": -1.38, "asymmetry": 0.0, "isotope": "67Zn", "quadrupole_coupling_size_MHz": 4.06, "highest_NQR_line_MHz": 1.22}, "Mn": {"Vzz_1e21_V_per_m2": -0.37, "asymmetry": 0.0, "isotope": "55Mn", "quadrupole_coupling_size_MHz": 2.92, "highest_NQR_line_MHz": 0.875}, "I1": {"Vzz_1e21_V_per_m2": 25.8, "asymmetry": 0.0, "Vzz_axis": "along c (towards a neighbouring Zn)", "isotope": "127I", "quadrupole_coupling_size_MHz": 429, "highest_NQR_line_MHz": 129}, "I2": {"Vzz_1e21_V_per_m2": 34.5, "asymmetry": 0.83, "Vzz_axis": "at 19° to its shortest bond (to Zn)", "isotope": "127I", "quadrupole_coupling_size_MHz": 575, "highest_NQR_line_MHz": 156}}}, "ground_state": {"method": "r²SCAN+U+rVV10", "program": "dft", "energy_above_hull_meV_per_atom": 72, "magnetic_order": "ferromagnetic"}, "notes_on_the_results": {"notes": ["By Löwdin's projections, I1's p orbital along the axis of Vzz holds 1.73 electrons, and the two across it 1.82 each on average; I2's p orbital along the axis of Vzz holds 1.71 electrons, and the two across it 1.87 each on average. These counts move charge from anions to cations, so they compare only between sites with like neighbours, and to about 0.03 electron. In our tests an imbalance of under 0.2 electron followed the gradient poorly.", "At Cs, Zn and Mn, a coarser mesh of k-points may change the gradient by up to a quarter, or by 0.04 × 10²¹ V/m² where it is small.", "Where the asymmetry is near 1, Vzz's sign and axis say little.", "The remaining notes are on the crystal's structure and ground state.", "The crystal's relaxation moved far from the starting structure.", "The electrons with a U may settle in several states, and this is the lowest that a search found in this cell.", "The ground state's Fermi level lies about 0.1 eV below a gap of about 2.9 eV, with 1 hole between them for every 12 atoms.", "The crystal comes out as a metal with its U, which suits insulators: a U favours moments, and an order of charges or orbitals that would open a gap can be missed."]}, "run_times": {"this_property": ["r²SCAN+U+rVV10 single point with electric field gradients, 2 runs (12 atoms, spin-polarised): 69 s (196 k-points) and 2.4 min (500 k-points) on 16 vCPUs (Intel Xeon).", "r²SCAN+U+rVV10 single point (12 atoms, 196 k-points, spin-polarised): 83 s on 16 vCPUs (Intel Xeon).", "Together these used 79 vCPU-minutes."]}}